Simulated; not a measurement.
{"formula": "Sr2MgMoO6", "space_group": "I4/m", "property": "point defect", "of": {"defect": "Nb on Mo's site"}, "method": {"name": "HSE06 supercell at one k-point, with the atoms held where r²SCAN left them after a search in PBEsol, and corrected for its size", "program": "VASP 6.6.1, with our DFT code for the band gap and the permittivities, and pydefect 0.10.1 for the correction", "known_error": "Only two deep acceptors' levels were checked, which were 0.06 and 0.13 eV deeper than measured; it binds localised holes less deeply than our study in r²SCAN, by up to 2 eV in the widest gaps."}, "notes": ["Charges from +1 to −1 were calculated, in a supercell of 60 atoms whose images lie 9.6 Å apart. There, at one mean-value k-point, away from Γ, VASP relaxed nine defect structures with PBEsol, and then, with r²SCAN, the best at each charge that the defect held. A relaxation stops, often at its first step in the second functional, once it is predicted to gain under 4 meV more in the first or 8 meV in the second, and that gain is counted. One that runs out of steps may have up to 50 meV left. The size correction (after Kumagai and Oba) uses a static permittivity of 21 to 25 by axis.", "Where Nb has a partly filled d or f shell, its levels are less sure, since its structures and spins come from semilocal functionals, and a hybrid too can misplace such a shell.", "This Nb has no valence electron left to give once the defect's charge is −1, so at +1 the further holes are on the host's atoms. Only the nearest neighbours are listed, so longer bonds may be left out.", "In such a compound of Mo, HSE06's gap may be too wide as well as too narrow, and the levels' depths err with it.", "The remaining notes are on the crystal's structure and ground state.", "A measured crystal that otherwise matches it is reported with a distortion to a lower symmetry, which the calculated one lacks.", "The gap in r²SCAN is typically 20 to 30% too narrow, by our tests."], "caution": "Some of these results are doubtful; see the notes after them.", "values": {"host_band_gap_eV": 3.54, "stable_charges": [1, -1], "further_charges_may_be_stable": true, "transition_levels": [{"charges": "+1/-1", "above_valence_band_eV": 0.77, "below_conduction_band_eV": 2.77}]}, "structure": {"cell": {"a": 5.559, "c": 7.959}, "sites": [["Sr", "4d", 0, 0.5, 0.25], ["Mg", "2a", 0, 0, 0], ["Mo", "2b", 0, 0, 0.5], ["O", "4e", 0, 0, 0.259], ["O", "8h", 0.2239, 0.2946, 0]], "relaxed_in": "r²SCAN", "starting_structure": "a measured one from the Crystallography Open Database"}, "ground_state": {"method": "r²SCAN", "program": "our DFT code", "energy_above_hull_meV_per_atom": 0, "magnetic_order": "none"}, "notes_on_the_results": {"notes": ["VASP then ran HSE06 on three of the defect's structures and on the perfect cell, with the atoms held. Those are the states that were stable in r²SCAN or might become so, with any other spin that lay lowest in PBEsol but that neither of the two could hold, and the hybrid hasn't tested any other charge. The valence-band top is the perfect cell's highest level, moved by r²SCAN's step from its k-point to the true top, and the gap of 3.5 eV is HSE06's by our DFT code.", "As the Fermi level rises through the gap, the defect's charge goes from +1 to −1. (+1/−1) lies 0.77 eV above the valence-band top and 2.77 eV below the conduction-band bottom. It takes more than one electron at once, but there the charge 0 lies 0.09 eV higher, so near that a negative U isn't shown.", "Counting from the valence-band top, the study from r²SCAN's energies, in the same gap, has (+1/0) unsettled at 0.37 eV; (0/−1) at 0.92 eV. That study's energy at a charge of 0 isn't plain r²SCAN's, whose self-interaction tends to spread a carrier. The trapped hole's energy is taken from its orbital, as calculated in the same structure without that carrier.", "At a charge of −1, it has 6 O at 1.99 Å, where Mo had 6 O at 1.91 Å. At a charge of +1, it has 6 O at 1.88 to 2.12 Å, where Mo had 6 O at 1.91 Å, and 2 O atoms have moved 0.7 Å off their sites, and two O have formed a bond of 1.53 Å.", "With self-interaction taken out, the study in r²SCAN traps a hole 0.92 eV from the valence-band top, at a charge of 0. Methods can differ by half an eV or more on such a carrier, even on one structure.", "The remaining notes are on the crystal's structure and ground state.", "The crystal's relaxation began in space group P-1 with 10 atoms in the primitive cell, and ended within 0.03 Å of the higher symmetry of space group I4/m."]}, "run_times": {"this_property": ["Our DFT code, r²SCAN single point (10 atoms, 4×4×4 k-mesh): 7 s on 4 vCPUs (AMD EPYC).", "Our DFT code, r²SCAN single point (10 atoms, 7×7×7 k-mesh): 10 s on 16 vCPUs (AMD EPYC).", "Our DFT code, HSE06 single point with band energies (10 atoms, 4×4×4 k-mesh, bands at 1 k-point): 35 s on 16 vCPUs (AMD EPYC).", "Our DFT code, r²SCAN single point with band energies (10 atoms, 210 k-points, bands at 4 k-points): 16 s on 4 vCPUs (AMD EPYC).", "Our DFT code, r²SCAN DFPT Γ-point phonons, permittivity and Born charges with their ground state (10 atoms, 5×5×5 k-mesh, further k-points of its own for the field's response): 34 s on 16 vCPUs (AMD EPYC).", "pydefect, finite-size charge corrections, 16 runs: 2 to 4 s each on 4 vCPUs (AMD EPYC), summing to 44 s.", "Its runs, timed or not, include those on the perfect crystal, and the semilocal search for the defect's structures."]}}